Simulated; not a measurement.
{"formula": "NpIBr6", "space_group": "C2/m", "property": "band gap", "method": {"name": "HSE06, without phonons or spin–orbit coupling", "program": "dft", "known_error": "We have no test on such magnets, and in our tests on four magnetic dioxides of actinides HSE06 missed the measured gap by 0.3 eV on average."}, "notes": ["Whether the gap is direct is judged in the zone of the magnetic cell, which is twice as large as the crystal's primitive cell and folds its bands.", "Spin–orbit coupling, which is left out, splits a partly filled f shell, and may change this gap markedly.", "The remaining notes are on the crystal's structure and ground state.", "A partly filled 5f shell has several states in r²SCAN, and a calculation can end in one that is up to 0.1 eV per atom above the lowest, with another gap and another ranking of the magnetic orders.", "The ground state's moments on neptunium are the spins alone, without the orbital moments that spin–orbit coupling brings. The real moments on neptunium, and their order, may be quite different, or they may vanish.", "r²SCAN puts the filled 5f levels of neptunium too high and the empty ones too low, so the real gap may be much wider than r²SCAN's, as it was by 1.5 to 2 eV in our tests of three dioxides.", "r²SCAN+rVV10 can choose the wrong magnetic order, or give one to a crystal that really has none."], "values": {"band_gap_eV": 1.68, "gap_type": "direct", "least_direct_gap_eV": 1.68, "band_gap_with_spin_orbit_eV": null}, "structure": {"cell": {"a": 6.926, "b": 11.285, "c": 8.528, "beta": 109.75}, "sites": [["Np", "2a", 0, 0, 0], ["I", "2d", 0, 0.5, 0.5], ["Br", "4i", 0.4285, 0, 0.1683], ["Br", "8j", 0.0473, 0.1637, 0.7968]], "relaxed_in": "r²SCAN+rVV10", "starting_structure": "a calculated one from the Alexandria database"}, "ground_state": {"method": "r²SCAN+rVV10", "program": "dft", "energy_above_hull_meV_per_atom": 62, "band_gap_eV": 1.03, "band_gap_with_spin_orbit_eV": 0.83, "magnetic_order": "antiferromagnetic"}, "notes_on_the_results": {"notes": ["HSE06 with spin–orbit coupling isn't set up here for magnets. The change that the coupling makes in r²SCAN+rVV10 would leave a gap of 1.48 eV, but what it does to this partly filled shell there needn't hold in HSE06."]}, "run_times": {"this_property": ["HSE06 single point with band energies (16 atoms, 12 k-points, bands at 6 k-points, spin-polarised): 11 min on 16 vCPUs (Intel Xeon).", "PBEsol+U single point, 2 runs (16 atoms, 9 k-points, spin-polarised): 27 to 29 s each on 4 vCPUs.", "PBEsol+U search for the lowest filling of the orbitals (16 atoms, 9 k-points, spin-polarised, light settings): 1.9 min on 4 vCPUs (Intel Xeon).", "HSE06 single point with band energies, with its SCF unconverged, 2 runs (16 atoms, 12 k-points, bands at 6 k-points, spin-polarised): 69 to 85 s each on 32 vCPUs (AMD EPYC).", "Together these used 4.5 vCPU-hours."]}}